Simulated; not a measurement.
{"formula": "SrMg3Zn2", "space_group": "P6/mmm", "property": "Bader charges", "method": {"name": "r²SCAN, with Bader's analysis of the density", "program": "our DFT code", "known_error": "In our tests on over 100 crystals, our DFT code's and VASP's mean charges of an element differed by 0.01 e in the median, and by about 0.3 e at most, in perchlorates, where our DFT code's match a calculation with all the electrons."}, "notes": ["Sites are numbered by element in the order of the structure's list, and are given only where an element's atoms differ by 0.05 e or more.", "A Bader charge is not an oxidation state: in a salt it's usually smaller, and in an alloy it also counts how the atoms share the space.", "Our own script averages the atoms' charges, and gives any maximum of the density on a bond between two like atoms of a non-metal or metalloid to those atoms.", "Electrons between the atoms, as in an electride, count as an atom's unless the density has a maximum there."], "values": {"mean_charges_e": {"Sr": 1.31, "Mg": 1.14, "Zn": -2.36}, "charges_of_unlike_sites_e": {"Mg1": 1.06, "Mg2": 1.18}, "mean_basin_volumes_Å3": {"Sr": 21.8, "Mg": 11.8, "Zn": 42.1}}, "structure": {"cell": {"a": 10.334, "c": 4.588}, "sites": [["Sr", "1a", 0, 0, 0], ["Sr", "2d", "1/3", "2/3", 0.5], ["Mg", "3f", 0.5, 0, 0], ["Mg", "6k", 0.2979, 0, 0.5], ["Zn", "6l", 0.1867, 0.3734, 0]], "relaxed_in": "r²SCAN", "starting_structure": "a calculated one from the Alexandria database"}, "ground_state": {"method": "r²SCAN", "program": "our DFT code", "energy_above_hull_meV_per_atom": 0, "magnetic_order": "none"}, "run_times": {"this_property": ["Our DFT code, r²SCAN single point with Bader charges (18 atoms, 275 k-points): 17 s on 16 vCPUs (AMD EPYC)."]}}